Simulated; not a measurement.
{"formula": "Hf2SbAs", "space_group": "P6_3/mmc", "property": "Bader charges", "method": {"name": "r²SCAN, with Bader's analysis of the density", "program": "our DFT code", "known_error": "In our tests on over 100 crystals, our DFT code's and VASP's mean charges of an element differed by 0.01 e in the median, and by about 0.3 e at most, in perchlorates, where our DFT code's match a calculation with all the electrons."}, "notes": ["A Bader charge is not an oxidation state: in a salt it's usually smaller, and in an alloy it also counts how the atoms share the space.", "Our own script averages the atoms' charges, and gives any maximum of the density on a bond between two like atoms of a non-metal or metalloid to those atoms.", "Electrons between the atoms, as in an electride, count as an atom's unless the density has a maximum there.", "The values leave out spin–orbit coupling."], "values": {"mean_charges_e": {"Hf": 1.59, "Sb": -1.35, "As": -1.83}, "mean_basin_volumes_Å3": {"Hf": 15.0, "Sb": 31.3, "As": 25.4}}, "structure": {"cell": {"a": 3.903, "c": 13.131}, "sites": [["Hf", "4f", "1/3", "2/3", 0.6075], ["Sb", "2c", "1/3", "2/3", 0.25], ["As", "2a", 0, 0, 0]], "relaxed_in": "r²SCAN", "starting_structure": "a calculated one from the Alexandria database"}, "ground_state": {"method": "r²SCAN", "program": "our DFT code", "energy_above_hull_meV_per_atom": 0, "magnetic_order": "none"}, "run_times": {"this_property": ["Our DFT code, r²SCAN single point with Bader charges (8 atoms, 676 k-points): 25 s on 4 vCPUs (AMD EPYC)."]}}